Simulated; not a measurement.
{"material": "amorphous SiO₂/largely crystalline HfO₂ with an oxide layer of 75% Ag and 25% Ti", "family": "dipole layers between amorphous silica and largely crystalline hafnia", "design": {"dopant": "Ag", "codopant": "Ti", "share": 25}, "added_cations_1e14_per_cm2": {"Ag": 5.44, "Ti": 1.81}, "method": "Learned potentials made this structure. NEP89 quenched the two films, and PET-MAD relaxed them, and then, with every mass set to 25 u, melted the middle of the stack at 5000 K, held it at 3200 K for 4.5 ps, cooled it to 1400 K in 9 ps and then to 100 K, and relaxed it. r²SCAN at 500 eV (PAW, Γ point, dipole correction) then relaxed it for up to 12 steps, towards 0.12 eV/Å. Atoms tagged 0 stayed where the potentials put them, and those tagged 2 moved as one body. The undoped stacks' and crystalline oxides' values were calculated beforehand in the DFT code, with the same PAW files. A threshold shift is the vacuum step of a blank, which is the same stack with a layer of HfO₂, less this stack's.", "check_against_measurements": "This method missed its check: for six elements, differences between mean shifts were 0.32 V off, where 0.25 was allowed and predicting no change gives 0.44. That supports a large change's direction, and not its size. The other quantities are unchecked. No measured shift was compared for Ag. Measured with Ti alone, in other stacks: about +0.25 V for 1 nm of its oxide (Maeng et al., Applied Physics Letters 96, 082905, 2010).", "limits": "There is no silicon channel, gate metal or fixed charge, and the layer was put at the interface by hand. The potentials have no explicit long-range electrostatics. PET-MAD's energies favour large dipoles more than r²SCAN's do, so it probably exaggerates differences between layers. The slab's free faces can set its gap. The melt's height is fixed by an assumed volume for each oxide, which the added thickness mostly repeats.", "note": "This is one small glass. Its step scatters from glass to glass by 0.6 to 1.2 V, depending on the layer, so only the mean of many is a prediction. A state's shares are as the DFT code divides it among the atoms, and another division would give other shares.", "zero_of_the_shifts": "The blank only adds HfO₂ to HfO₂, which should shift nothing, yet its vacuum step lies 0.26 ± 0.05 V from that of the stack with no layer, for an unknown cause. So the zero of these shifts is unsure by about that much, and those from the blank were mostly more negative than the measured ones.", "threshold_shift_of_all_cells_V": {"mean": -0.882, "standard_error": 0.079, "cells": 122, "mean_from_the_stack_with_no_layer": -0.603}, "r2SCAN": {"vacuum_step_hafnia_less_silica_eV": -1.701, "slab_gap_eV": 2.009, "highest_filled_state_shares": {"Si": 0.04, "O": 0.57, "Hf": 0.0, "Ag": 0.39, "Ti": 0.0}, "lowest_empty_state_shares": {"Si": 0.03, "O": 0.39, "Hf": 0.04, "Ag": 0.52, "Ti": 0.03}, "threshold_shift_V": -0.082, "largest_force_left_eV_per_angstrom": 0.077, "dopants": {"Ag": {"effective_coordination_number": 2.84, "oxygen_bond_angstrom": 2.286, "share_of_its_oxygens_on_Si": 0.67, "share_of_its_oxygens_on_Hf": 0.47}, "Ti": {"effective_coordination_number": 4.71, "oxygen_bond_angstrom": 1.876, "share_of_its_oxygens_on_Si": 0.38, "share_of_its_oxygens_on_Hf": 0.5}}, "Si_O_Si_bridges": 43, "oxygens_on_one_Si": 10, "O_O_bonds": 0}, "structure_from_the_learned_potentials": {"cell_angstrom": [10.5, 10.5, 29.0], "elements": "Si Si Si O O Si O Si O O O O O Si O Si O Si O O O Si O O Si O O O O O Si Si Si O Si Si O Si O O O O Si O Si O O O O O Si Si O O O Si Si O O O Si O O Si O O O O O O O O O O Hf O Hf Hf Hf O O Hf O O O O O O Hf Hf O Hf Hf O O Hf Hf O O Hf Hf Hf O O O Hf O Hf O Hf Hf O O O O O Hf O O Hf O O O O O O O O O O Hf O O O O O Hf O O Hf O O O Hf Ag Ag Ti O O O O Ti Ag Ag O O O Ag Ag", "tags": "011111111000010101011101111100100011001111100111110000000001000010010111211122221121122112212122121221212111221211121122111121211211222121222221111111111111111", "positions_angstrom": [[6.223, 4.49, 6.758], [6.14, 4.368, 9.846], [8.398, 2.532, 10.627], [3.752, 2.821, 12.4], [6.034, 1.535, 12.776], [1.267, 5.767, 10.992], [0.984, 4.945, 9.627], [9.469, 7.54, 11.943], [10.393, 6.151, 11.847], [4.187, 0.811, 6.108], [7.568, 8.087, 6.209], [6.368, 3.982, 8.286], [7.666, 4.291, 6.01], [8.629, 9.231, 14.404], [9.73, 7.758, 7.69], [4.525, 1.433, 12.189], [4.166, 2.169, 8.302], [9.643, 3.75, 15.987], [9.373, 4.705, 7.945], [7.555, 10.076, 13.498], [2.5, 8.546, 13.636], [2.467, 9.952, 12.836], [4.89, 8.663, 6.563], [3.888, 0.238, 13.08], [7.332, 0.672, 12.341], [6.825, 5.768, 10.077], [8.19, 7.582, 10.985], [7.044, 10.396, 10.966], [3.679, 10.112, 8.401], [10.27, 10.38, 7.418], [7.492, 0.153, 9.429], [9.988, 9.17, 8.432], [6.169, 7.696, 7.018], [6.127, 0.39, 8.583], [6.691, 7.369, 10.231], [3.97, 4.388, 11.983], [9.416, 6.224, 5.661], [9.2, 7.764, 6.156], [9.662, 3.455, 10.324], [2.378, 4.967, 11.928], [9.873, 10.168, 14.713], [10.492, 8.707, 11.454], [1.364, 8.66, 10.562], [8.571, 9.499, 9.109], [10.389, 3.931, 8.957], [5.545, 7.931, 11.132], [8.346, 1.526, 9.365], [6.978, 3.289, 10.733], [1.974, 7.162, 10.591], [8.552, 1.712, 12.041], [9.216, 4.729, 6.314], [3.746, 9.859, 6.781], [6.428, 7.874, 8.642], [5.076, 3.48, 6.153], [2.205, 9.547, 6.24], [0.645, 10.102, 6.085], [0.906, 2.618, 6.415], [0.977, 9.071, 9.052], [0.717, 1.18, 5.613], [4.628, 4.403, 10.482], [3.995, 2.358, 6.682], [5.842, 6.102, 6.72], [2.51, 2.918, 6.289], [4.596, 0.791, 9.064], [4.486, 1.03, 10.633], [0.59, 2.769, 8.035], [10.373, 3.712, 5.738], [2.397, 9.68, 11.233], [10.183, 8.895, 5.39], [9.069, 7.875, 13.535], [0.454, 4.786, 15.98], [4.777, 5.14, 13.149], [9.71, 4.617, 21.788], [4.42, 3.278, 19.811], [7.814, 4.706, 18.151], [2.691, 0.668, 18.254], [0.961, 0.482, 22.081], [6.21, 8.39, 23.178], [2.706, 3.143, 23.18], [6.21, 9.864, 21.789], [0.98, 3.248, 19.492], [9.634, 1.968, 19.437], [6.209, 1.891, 21.596], [0.86, 0.726, 19.921], [6.12, 3.416, 17.899], [4.458, 1.847, 23.553], [0.96, 1.852, 23.553], [4.409, 8.496, 19.696], [6.304, 2.011, 19.458], [9.71, 3.145, 23.181], [2.711, 9.867, 21.795], [9.72, 7.326, 19.449], [6.207, 3.142, 23.18], [7.986, 8.487, 19.418], [0.96, 7.1, 23.554], [9.713, 8.394, 23.182], [4.558, 9.976, 18.214], [2.71, 1.894, 21.595], [4.243, 0.431, 16.279], [4.46, 0.48, 22.08], [4.457, 5.728, 22.074], [7.933, 9.66, 17.756], [6.213, 7.14, 21.591], [4.449, 5.973, 19.91], [7.956, 1.847, 23.552], [0.887, 9.94, 18.235], [2.706, 8.677, 17.775], [2.718, 2.152, 19.57], [7.961, 7.097, 23.547], [0.959, 5.733, 22.078], [6.172, 7.358, 19.427], [0.956, 4.294, 23.607], [8.028, 3.283, 19.563], [9.566, 0.518, 18.007], [4.574, 0.738, 19.888], [4.458, 4.288, 23.602], [0.944, 4.744, 18.144], [0.976, 5.966, 19.866], [9.716, 1.896, 21.597], [2.71, 8.392, 23.18], [9.668, 5.821, 18.071], [6.128, 5.909, 17.956], [2.138, 2.317, 14.999], [7.975, 0.811, 20.01], [7.958, 4.289, 23.603], [7.892, 5.997, 19.883], [9.712, 9.866, 21.794], [6.402, 0.59, 17.991], [9.748, 3.276, 17.593], [6.209, 4.614, 21.788], [2.71, 7.343, 19.428], [0.976, 8.489, 19.695], [4.461, 7.095, 23.547], [2.708, 7.144, 21.594], [9.72, 7.146, 21.594], [8.18, 4.493, 15.983], [7.958, 5.729, 22.076], [9.912, 8.527, 17.682], [2.707, 4.616, 21.792], [7.96, 0.478, 22.08], [4.462, 9.537, 23.605], [7.958, 9.538, 23.606], [0.962, 9.542, 23.61], [4.489, 4.616, 18.349], [4.338, 7.487, 12.809], [1.851, 4.444, 14.168], [2.843, 1.563, 16.453], [6.049, 8.628, 17.788], [1.307, 0.512, 13.199], [2.725, 5.798, 17.965], [7.85, 8.968, 15.8], [0.54, 1.109, 14.735], [2.622, 8.416, 15.692], [6.472, 4.721, 14.475], [9.847, 2.558, 14.932], [1.285, 0.402, 16.308], [2.957, 3.188, 17.623], [5.47, 9.739, 14.834], [10.414, 7.138, 15.877]]}, "structure_after_r2SCAN": {"cell_angstrom": [10.5, 10.5, 29.0], "elements": "Si Si Si O O Si O Si O O O O O Si O Si O Si O O O Si O O Si O O O O O Si Si Si O Si Si O Si O O O O Si O Si O O O O O Si Si O O O Si Si O O O Si O O Si O O O O O O O O O O Hf O Hf Hf Hf O O Hf O O O O O O Hf Hf O Hf Hf O O Hf Hf O O Hf Hf Hf O O O Hf O Hf O Hf Hf O O O O O Hf O O Hf O O O O O O O O O O Hf O O O O O Hf O O Hf O O O Hf Ag Ag Ti O O O O Ti Ag Ag O O O Ag Ag", "tags": "011111111000010101011101111100100011001111100111110000000001000010010111211122221121122112212122121221212111221211121122111121211211222121222221111111111111111", "positions_angstrom": [[6.223, 4.49, 6.758], [6.127, 4.344, 9.841], [8.399, 2.525, 10.616], [3.752, 2.796, 12.413], [6.015, 1.487, 12.792], [1.3, 5.727, 10.937], [1.016, 4.926, 9.57], [9.5, 7.455, 11.859], [10.428, 6.076, 11.789], [4.187, 0.811, 6.108], [7.568, 8.087, 6.209], [6.368, 3.982, 8.286], [7.666, 4.291, 6.01], [8.555, 9.071, 14.288], [9.73, 7.758, 7.69], [4.512, 1.402, 12.192], [4.166, 2.169, 8.302], [9.52, 3.518, 15.772], [9.373, 4.705, 7.945], [7.552, 10.01, 13.416], [2.448, 8.461, 13.46], [2.442, 9.898, 12.717], [4.89, 8.663, 6.563], [3.811, 0.222, 13.054], [7.318, 0.649, 12.315], [6.772, 5.754, 10.091], [8.283, 7.516, 10.838], [7.034, 10.404, 10.932], [3.679, 10.112, 8.401], [10.27, 10.38, 7.418], [7.499, 0.163, 9.408], [9.988, 9.17, 8.432], [6.169, 7.696, 7.018], [6.127, 0.39, 8.583], [6.736, 7.358, 10.204], [3.966, 4.346, 11.942], [9.416, 6.224, 5.661], [9.2, 7.764, 6.156], [9.663, 3.459, 10.327], [2.377, 4.9, 11.87], [9.852, 9.911, 14.638], [10.546, 8.629, 11.447], [1.397, 8.606, 10.524], [8.571, 9.499, 9.109], [10.389, 3.931, 8.957], [5.681, 7.973, 11.178], [8.353, 1.536, 9.343], [6.977, 3.28, 10.73], [2.017, 7.114, 10.533], [8.541, 1.69, 12.021], [9.216, 4.729, 6.314], [3.746, 9.859, 6.781], [6.428, 7.874, 8.642], [5.076, 3.48, 6.153], [2.205, 9.547, 6.24], [0.645, 10.102, 6.085], [0.906, 2.618, 6.415], [0.977, 9.071, 9.052], [0.717, 1.18, 5.613], [4.605, 4.335, 10.44], [3.995, 2.358, 6.682], [5.842, 6.102, 6.72], [2.51, 2.918, 6.289], [4.596, 0.791, 9.064], [4.483, 1.028, 10.631], [0.59, 2.769, 8.035], [10.373, 3.712, 5.738], [2.463, 9.633, 11.121], [10.183, 8.895, 5.39], [8.996, 7.718, 13.424], [0.325, 4.549, 15.772], [4.756, 5.148, 13.071], [9.571, 4.347, 21.54], [4.292, 3.025, 19.582], [7.676, 4.45, 17.92], [2.581, 0.401, 18.044], [0.822, 0.212, 21.833], [6.071, 8.12, 22.93], [2.567, 2.874, 22.932], [6.071, 9.594, 21.541], [0.846, 2.981, 19.254], [9.51, 1.711, 19.189], [6.07, 1.622, 21.348], [0.727, 0.458, 19.68], [5.99, 3.158, 17.671], [4.319, 1.577, 23.305], [0.821, 1.582, 23.306], [4.265, 8.228, 19.462], [6.17, 1.759, 19.215], [9.571, 2.876, 22.933], [2.572, 9.597, 21.547], [9.59, 7.066, 19.211], [6.068, 2.873, 22.932], [7.851, 8.214, 19.208], [0.821, 6.83, 23.306], [9.574, 8.125, 22.934], [4.431, 9.714, 17.992], [2.571, 1.624, 21.347], [4.124, 0.124, 16.057], [4.32, 0.21, 21.832], [4.318, 5.459, 21.826], [7.803, 9.44, 17.592], [6.074, 6.871, 21.343], [4.313, 5.705, 19.669], [7.817, 1.578, 23.304], [0.758, 9.68, 18.006], [2.562, 8.413, 17.55], [2.592, 1.898, 19.332], [7.822, 6.827, 23.299], [0.82, 5.464, 21.83], [6.036, 7.092, 19.184], [0.817, 4.024, 23.359], [7.903, 3.012, 19.319], [9.454, 0.28, 17.756], [4.445, 0.477, 19.659], [4.319, 4.019, 23.354], [0.813, 4.482, 17.914], [0.843, 5.698, 19.629], [9.577, 1.626, 21.349], [2.572, 8.123, 22.932], [9.537, 5.566, 17.844], [5.992, 5.654, 17.711], [2.008, 2.108, 14.834], [7.845, 0.523, 19.746], [7.819, 4.02, 23.355], [7.749, 5.724, 19.643], [9.573, 9.597, 21.546], [6.254, 0.349, 17.758], [9.625, 3.021, 17.361], [6.07, 4.344, 21.54], [2.573, 7.075, 19.189], [0.851, 8.224, 19.47], [4.322, 6.825, 23.299], [2.57, 6.874, 21.346], [9.581, 6.876, 21.346], [8.072, 4.277, 15.777], [7.82, 5.459, 21.828], [9.774, 8.28, 17.48], [2.568, 4.346, 21.544], [7.82, 0.209, 21.833], [4.323, 9.267, 23.357], [7.819, 9.269, 23.358], [0.823, 9.272, 23.362], [4.356, 4.353, 18.109], [4.351, 7.54, 12.704], [1.71, 4.215, 13.98], [2.75, 1.29, 16.243], [5.925, 8.376, 17.576], [1.194, 0.38, 13.004], [2.589, 5.534, 17.725], [7.72, 8.762, 15.637], [0.438, 0.917, 14.555], [2.49, 8.192, 15.479], [6.432, 4.638, 14.309], [9.709, 2.332, 14.714], [1.211, 0.167, 16.107], [2.84, 2.919, 17.41], [5.376, 9.347, 14.642], [10.302, 6.919, 15.642]]}, "run_times": ["melt and quench of 2 cells with the learned potential PET-MAD, 64 runs (159 atoms): 2,038 to 5,096 s each on 4 vCPUs (AMD EPYC, Intel Xeon).", "r²SCAN relaxation, 122 runs (159 atoms): 91 to 1,051 s each on 16 vCPUs (AMD EPYC, Intel Xeon).", "HSE06 single point, 4 runs (159 atoms): 439 to 852 s each on 16 vCPUs (AMD EPYC, Intel Xeon)."]}